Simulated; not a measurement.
{"formula": "CuNiRhO4", "space_group": "Imma", "property": "magnetic ground state among collinear orders", "method": {"name": "r²SCAN+U (U = 2.4 eV on Ni)", "program": "dft", "known_error": "On oxides and halides with a U in our tests, it told rightly whether a magnet has a net moment or is an antiferromagnet in 158 of 184, missed measured ordered moments by 0.3 μB on average, and gave an order to 10 of 11 that really have none. Its competing phases and elements may have used any of our builds. Put on one zero, their energies agreed within 0.13 meV per atom in nine of ten, but about one magnetic run in fifty ended in another state."}, "notes": ["The moments are spins alone, and a site's is that within a sphere whose radius is about 0.4 of its atom's shortest bond. That holds only a third to three quarters of a 4d or 5d ion's spin.", "A label such as O1 counts that element's sites, in the structure's order.", "The polarisation is averaged over about 0.1 eV, and is negative since it favours the spin of the negative moments.", "r²SCAN binds monovalent Cu in oxides too weakly against divalent Cu and the metal, by about 0.1 eV for each Cu atom in our test against measurement. So it makes Cu₂O unstable against CuO and Cu, though the real one is stable."], "caution": "Some of these results are doubtful; see the notes after them.", "values": {"magnetic_order": "ferrimagnetic", "kind_of_order_is_decided_in_this_method": true, "net_moment_μB_per_formula_unit": 0.0, "site_moments_μB": {"Cu": 0.57, "Ni": -1.48, "Rh": 0.4, "O1": 0.14, "O2": 0.09}, "spin_polarisation_at_fermi_level_percent": -98, "whole_band_gap_of_the_insulating_spin_eV": 1.86, "list_of_orders": [{"order": "the ground state's order (spins opposed in none of the Ni–Ni pairs at 2.93 Å, all of the Cu–Ni pairs at 3.45 Å, none of the Cu–Cu pairs at 3.51 Å and all of the Cu–Ni pairs at 3.55 Å)", "energy_meV_per_magnetic_atom": 0}, {"order": "spins opposed in none of the Ni–Ni pairs at 2.93 Å, all of the Cu–Ni pairs at 3.45 Å, none of the Cu–Cu pairs at 3.51 Å and none of the Cu–Ni pairs at 3.55 Å (no moment on Rh)", "energy_meV_per_magnetic_atom": 55}, {"order": "spins opposed in all of the Ni–Ni pairs at 2.93 Å, half of the Cu–Ni pairs at 3.45 Å, all of the Cu–Cu pairs at 3.51 Å and half of the Cu–Ni pairs at 3.55 Å (0.4 μB on Cu and no moment on Rh)", "energy_meV_per_magnetic_atom": 60}]}, "structure": {"cell": {"a": 5.863, "b": 5.952, "c": 8.391}, "sites": [["Cu", "4e", 0, 0.25, 0.635], ["Ni", "4c", 0.25, 0.25, 0.25], ["Rh", "4a", 0, 0, 0], ["O", "8h", 0, 0.0218, 0.2372], ["O", "8i", 0.2298, 0.25, 0.0038]], "relaxed_in": "r²SCAN+U (U = 2.4 eV on Ni)", "starting_structure": "a calculated one from the Alexandria database"}, "ground_state": {"method": "r²SCAN+U", "program": "dft", "energy_above_hull_meV_per_atom": 51}, "notes_on_the_results": {"notes": ["By their coarse meshes of k-points, the list's energies can be several meV off.", "Spins are parallel out to 2.93 Å, and opposed in all of the Cu–Ni pairs at 3.45 Å and in none of the Cu–Cu pairs at 3.51 Å.", "This is the lowest state found from 19 collinear starts. The list's distances and energies, per Cu or Ni atom, are from rougher runs with fewer k-points, on the structure relaxed from parallel spins. Some spins of a parallel start turned over by themselves, so there is no relaxed parallel state to compare with. The list leaves out further states, from +68 up.", "The electrons with a U may settle in several states, and this is the lowest that a search found in this cell.", "It is a half-metal, with its gap in the spin of the positive moments.", "The crystal comes out as a metal with its U, which suits insulators: a U favours moments, and an order of charges or orbitals that would open a gap can be missed.", "The ground state leaves out spin–orbit coupling, which is strong on Rh, and can change or remove the moments, and with them the order and any gap."]}}